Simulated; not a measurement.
{"formula": "TiRh2Sn2", "space_group": "Pmmn", "property": "Bader charges", "method": {"name": "r²SCAN, with Bader's analysis of the density", "program": "our DFT code", "known_error": "In our tests on over 100 crystals, our DFT code's and VASP's mean charges of an element differed by 0.01 e in the median, and by about 0.3 e at most, in perchlorates, where our DFT code's match a calculation with all the electrons."}, "notes": ["Sites are numbered by element in the order of the structure's list, and are given only where an element's atoms differ by 0.05 e or more.", "A Bader charge is not an oxidation state: in a salt it's usually smaller, and in an alloy it also counts how the atoms share the space.", "Our own script averages the atoms' charges, and gives any maximum of the density on a bond between two like atoms of a non-metal or metalloid to those atoms.", "Electrons between the atoms, as in an electride, count as an atom's unless the density has a maximum there.", "The values leave out spin–orbit coupling."], "caution": "The crystal's structure or ground state is in some doubt; see the notes after the results.", "values": {"mean_charges_e": {"Ti": 1.48, "Rh": -1.11, "Sn": 0.37}, "charges_of_unlike_sites_e": {"Rh1": -1.03, "Rh2": -1.2}, "mean_basin_volumes_Å3": {"Ti": 10.6, "Rh": 20.3, "Sn": 20.4}}, "structure": {"origin_choice": 2, "cell": {"a": 4.406, "b": 4.427, "c": 9.425}, "sites": [["Ti", "2a", 0.25, 0.25, 0.1709], ["Rh", "2b", 0.25, 0.75, 0.005], ["Rh", "2b", 0.25, 0.75, 0.679], ["Sn", "2a", 0.25, 0.25, 0.493], ["Sn", "2a", 0.25, 0.25, 0.8285]], "relaxed_in": "r²SCAN", "starting_structure": "a calculated one from the Alexandria database"}, "ground_state": {"method": "r²SCAN", "program": "our DFT code", "energy_above_hull_meV_per_atom": 21, "magnetic_order": "ferromagnetic", "kind_of_order_is_decided_in_this_method": false}, "notes_on_the_results": {"notes": ["The remaining notes are on the crystal's structure and ground state.", "The magnetic order is undecided, since the lowest states are too close to rank with confidence. DFT often gives a metal weak moments that the real one lacks, so this one's may not be real."]}, "run_times": {"this_property": ["Our DFT code, r²SCAN single point with Bader charges (10 atoms, 504 k-points, spin-polarised): 46 s on 16 vCPUs (AMD EPYC)."]}}